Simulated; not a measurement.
{"formula": "Pt3In2Sn2", "space_group": "C2/m", "property": "band gap", "method": {"name": "HSE06, without phonons or spin–orbit coupling", "program": "dft", "known_error": "In our tests HSE06 closed several narrow gaps, of up to 0.3 eV, and an optical one of 0.75 eV. A zero can also be false where the real crystal has a lower symmetry."}, "structure": {"cell": {"a": 12.729, "b": 4.233, "c": 5.545, "beta": 103.42}, "sites": [["Pt", "2a", 0, 0, 0], ["Pt", "4i", 0.2046, 0, 0.3301], ["In", "4i", 0.1796, 0, 0.8155], ["Sn", "4i", 0.4333, 0, 0.6821]], "relaxed_in": "r²SCAN", "starting_structure": "a calculated one from the Alexandria database"}, "values": {"band_gap_eV": 0.0, "band_gap_with_spin_orbit_eV": null}, "ground_state": {"method": "r²SCAN", "program": "dft", "energy_above_hull_meV_per_atom": 91, "band_gap_eV": 0.0, "band_gap_with_spin_orbit_eV": 0.0, "magnetic_order": "none"}, "notes_on_the_results": {"notes": ["HSE06 with spin–orbit coupling wasn't run, since so plain a metal would have no gap with it either."]}, "run_times": {"this_property": ["HSE06 single point with band energies (7 atoms, 135 k-points, bands at 8 k-points): 25 s on 16 vCPUs (AMD EPYC)."]}}